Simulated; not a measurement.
{"series": "Ions by the loss of X from WHX, in the gas", "what_changes": "the ligand X", "about": "These values are gathered from the members' own records, and the series may have further members that aren't given here. A pair of members is compared in the methods that have both. The methods disagree on it if two put it in opposite orders, each by more than any stated margin, and it's otherwise too close to tell if one is within that margin. Signs are counted likewise. A percentage is null where the mean size is within the margin. Agreement between methods doesn't show that they're right.", "quantities": [{"quantity": "the threshold at 0 K of dissociative attachment, with the electron on what is lost, in eV", "methods_and_checks": ["A threshold is the least energy that an electron has to bring for the parts at rest, with no barrier or resonance calculated, and a negative one means that the step gives out energy. Single points in PySCF, in a triple-zeta basis with diffuse functions (quadruple zeta for CCSD(T)), on ωB97X-D3(BJ) structures, with a shared spin–orbit shift and, unless the value is vertical, zero-point energy. A member may never have been made. Each ion has the lowest form that any start reached. Other isomers weren't searched for, and may lie lower. Thresholds of attachment aren't checked against measurements."], "members": [{"member": "e⁻ + WCpH → WH + Cp⁻ (X = Cp)", "ωB97M-V": 2.35, "PBE0-D3(BJ)": 2.26, "r²SCAN-D4": 2.18, "B2GP-PLYP-D3(BJ)": 2.62, "CCSD(T)": 2.34}, {"member": "e⁻ + WH2 → WH + H⁻ (X = H)", "ωB97M-V": 2.15, "PBE0-D3(BJ)": 2.17, "r²SCAN-D4": 2.16, "B2GP-PLYP-D3(BJ)": 2.32, "CCSD(T)": 2.09}, {"member": "e⁻ + WHF → WH + F⁻ (X = F)", "ωB97M-V": 2.38, "PBE0-D3(BJ)": 2.27, "r²SCAN-D4": 2.39, "B2GP-PLYP-D3(BJ)": 2.33, "CCSD(T)": 2.25}, {"member": "e⁻ + WHCl → WH + Cl⁻ (X = Cl)", "ωB97M-V": 0.86, "PBE0-D3(BJ)": 0.8, "r²SCAN-D4": 0.83, "B2GP-PLYP-D3(BJ)": 0.93, "CCSD(T)": 0.78}], "agreement": {"margin": 0.05, "all methods": {"on_each_member's_sign": {"agree": 4, "disagree": 0}, "on_each_pair's_order": {"agree": 3, "disagree": 1, "too_close_to_tell": 2}}, "PBE0-D3(BJ) against ωB97M-V": {"on_each_member's_sign": {"agree": 4, "disagree": 0}, "on_each_pair's_order": {"agree": 5, "disagree": 0, "too_close_to_tell": 1}, "mean_difference": -0.06, "mean_absolute_difference_as_percent_of_the_mean_size": 3.6, "mean_absolute_difference_in_changes_between_members_as_percent_of_their_mean_size": 8.8}, "r²SCAN-D4 against ωB97M-V": {"on_each_member's_sign": {"agree": 4, "disagree": 0}, "on_each_pair's_order": {"agree": 4, "disagree": 0, "too_close_to_tell": 2}, "mean_difference": -0.045, "mean_absolute_difference_as_percent_of_the_mean_size": 2.8, "mean_absolute_difference_in_changes_between_members_as_percent_of_their_mean_size": 12.2}, "B2GP-PLYP-D3(BJ) against ωB97M-V": {"on_each_member's_sign": {"agree": 4, "disagree": 0}, "on_each_pair's_order": {"agree": 4, "disagree": 0, "too_close_to_tell": 2}, "mean_difference": 0.115, "mean_absolute_difference_as_percent_of_the_mean_size": 7.2, "mean_absolute_difference_in_changes_between_members_as_percent_of_their_mean_size": 22.3}, "CCSD(T) against ωB97M-V": {"on_each_member's_sign": {"agree": 4, "disagree": 0}, "on_each_pair's_order": {"agree": 5, "disagree": 0, "too_close_to_tell": 1}, "mean_difference": -0.07, "mean_absolute_difference_as_percent_of_the_mean_size": 3.6, "mean_absolute_difference_in_changes_between_members_as_percent_of_their_mean_size": 8.0}}}, {"quantity": "the threshold at 0 K of dissociative ionisation, in eV", "methods_and_checks": ["A threshold is the least energy that an electron has to bring for the parts at rest, with no barrier or resonance calculated, and a negative one means that the step gives out energy. Single points in PySCF, in a triple-zeta basis with diffuse functions (quadruple zeta for CCSD(T)), on ωB97X-D3(BJ) structures, with a shared spin–orbit shift and, unless the value is vertical, zero-point energy. A member may never have been made. Each ion has the lowest form that any start reached. Other isomers weren't searched for, and may lie lower. The check that follows covers only the members that are marked as within it. On 16 measured thresholds of dissociative ionisation (of halomethanes, three hydrides and three carbonyls), ωB97M-V is off by a mean of 0.25 eV (2.1%), which passes the limit of 3% that was set beforehand, as do its trends."], "members": [{"member": "e⁻ + WCpH → WH⁺ + Cp + 2 e⁻ (X = Cp)", "ωB97M-V": 12.05, "PBE0-D3(BJ)": 12.11, "r²SCAN-D4": 12.07, "B2GP-PLYP-D3(BJ)": 12.36, "CCSD(T)": 12.13}, {"member": "e⁻ + WH2 → WH⁺ + H + 2 e⁻ (X = H)", "ωB97M-V": 10.83, "PBE0-D3(BJ)": 10.88, "r²SCAN-D4": 11.04, "B2GP-PLYP-D3(BJ)": 10.73, "CCSD(T)": 10.79}, {"member": "e⁻ + WHF → WH⁺ + F + 2 e⁻ (X = F)", "ωB97M-V": 13.63, "PBE0-D3(BJ)": 13.61, "r²SCAN-D4": 13.88, "B2GP-PLYP-D3(BJ)": 13.59, "CCSD(T)": 13.57}, {"member": "e⁻ + WHCl → WH⁺ + Cl + 2 e⁻ (X = Cl)", "ωB97M-V": 12.36, "PBE0-D3(BJ)": 12.44, "r²SCAN-D4": 12.61, "B2GP-PLYP-D3(BJ)": 12.34, "CCSD(T)": 12.28}], "agreement": {"margin": 0.05, "all methods": {"on_each_member's_sign": {"agree": 4, "disagree": 0}, "on_each_pair's_order": {"agree": 5, "disagree": 0, "too_close_to_tell": 1}}, "PBE0-D3(BJ) against ωB97M-V": {"on_each_member's_sign": {"agree": 4, "disagree": 0}, "on_each_pair's_order": {"agree": 6, "disagree": 0}, "mean_difference": 0.0425, "mean_absolute_difference_as_percent_of_the_mean_size": 0.4, "mean_absolute_difference_in_changes_between_members_as_percent_of_their_mean_size": 3.6}, "r²SCAN-D4 against ωB97M-V": {"on_each_member's_sign": {"agree": 4, "disagree": 0}, "on_each_pair's_order": {"agree": 6, "disagree": 0}, "mean_difference": 0.182, "mean_absolute_difference_as_percent_of_the_mean_size": 1.5, "mean_absolute_difference_in_changes_between_members_as_percent_of_their_mean_size": 8.4}, "B2GP-PLYP-D3(BJ) against ωB97M-V": {"on_each_member's_sign": {"agree": 4, "disagree": 0}, "on_each_pair's_order": {"agree": 5, "disagree": 0, "too_close_to_tell": 1}, "mean_difference": 0.0375, "mean_absolute_difference_as_percent_of_the_mean_size": 1.0, "mean_absolute_difference_in_changes_between_members_as_percent_of_their_mean_size": 14.4}, "CCSD(T) against ωB97M-V": {"on_each_member's_sign": {"agree": 4, "disagree": 0}, "on_each_pair's_order": {"agree": 6, "disagree": 0}, "mean_difference": -0.025, "mean_absolute_difference_as_percent_of_the_mean_size": 0.5, "mean_absolute_difference_in_changes_between_members_as_percent_of_their_mean_size": 5.7}}}, {"quantity": "the threshold at 0 K of dissociative attachment, with the electron on what remains, in eV", "methods_and_checks": ["A threshold is the least energy that an electron has to bring for the parts at rest, with no barrier or resonance calculated, and a negative one means that the step gives out energy. Single points in PySCF, in a triple-zeta basis with diffuse functions (quadruple zeta for CCSD(T)), on ωB97X-D3(BJ) structures, with a shared spin–orbit shift and, unless the value is vertical, zero-point energy. A member may never have been made. Each ion has the lowest form that any start reached. Other isomers weren't searched for, and may lie lower. Thresholds of attachment aren't checked against measurements."], "members": [{"member": "e⁻ + WCpH → WH⁻ + Cp (X = Cp)", "note": "In the reference determinant of B2GP-PLYP-D3(BJ), WH⁻ is a mixture of spins (⟨S²⟩ is 6.48, against 6.00 for a pure quintet), which makes B2GP-PLYP-D3(BJ) less sure.", "ωB97M-V": 3.14, "PBE0-D3(BJ)": 3.24, "r²SCAN-D4": 3.12, "B2GP-PLYP-D3(BJ)": 3.62, "CCSD(T)": 3.14}, {"member": "e⁻ + WH2 → WH⁻ + H (X = H)", "note": "In the reference determinant of B2GP-PLYP-D3(BJ), WH⁻ is a mixture of spins (⟨S²⟩ is 6.48, against 6.00 for a pure quintet), which makes B2GP-PLYP-D3(BJ) less sure.", "ωB97M-V": 1.92, "PBE0-D3(BJ)": 2.01, "r²SCAN-D4": 2.09, "B2GP-PLYP-D3(BJ)": 1.99, "CCSD(T)": 1.8}, {"member": "e⁻ + WHF → WH⁻ + F (X = F)", "note": "In the reference determinant of B2GP-PLYP-D3(BJ), WH⁻ is a mixture of spins (⟨S²⟩ is 6.48, against 6.00 for a pure quintet), which makes B2GP-PLYP-D3(BJ) less sure.", "ωB97M-V": 4.72, "PBE0-D3(BJ)": 4.74, "r²SCAN-D4": 4.93, "B2GP-PLYP-D3(BJ)": 4.85, "CCSD(T)": 4.58}, {"member": "e⁻ + WHCl → WH⁻ + Cl (X = Cl)", "note": "In the reference determinant of B2GP-PLYP-D3(BJ), WH⁻ is a mixture of spins (⟨S²⟩ is 6.48, against 6.00 for a pure quintet), which makes B2GP-PLYP-D3(BJ) less sure.", "ωB97M-V": 3.46, "PBE0-D3(BJ)": 3.57, "r²SCAN-D4": 3.65, "B2GP-PLYP-D3(BJ)": 3.59, "CCSD(T)": 3.28}], "agreement": {"margin": 0.05, "all methods": {"on_each_member's_sign": {"agree": 4, "disagree": 0}, "on_each_pair's_order": {"agree": 5, "disagree": 0, "too_close_to_tell": 1}}, "PBE0-D3(BJ) against ωB97M-V": {"on_each_member's_sign": {"agree": 4, "disagree": 0}, "on_each_pair's_order": {"agree": 6, "disagree": 0}, "mean_difference": 0.08, "mean_absolute_difference_as_percent_of_the_mean_size": 2.4, "mean_absolute_difference_in_changes_between_members_as_percent_of_their_mean_size": 3.2}, "r²SCAN-D4 against ωB97M-V": {"on_each_member's_sign": {"agree": 4, "disagree": 0}, "on_each_pair's_order": {"agree": 6, "disagree": 0}, "mean_difference": 0.137, "mean_absolute_difference_as_percent_of_the_mean_size": 4.5, "mean_absolute_difference_in_changes_between_members_as_percent_of_their_mean_size": 8.1}, "B2GP-PLYP-D3(BJ) against ωB97M-V": {"on_each_member's_sign": {"agree": 4, "disagree": 0}, "on_each_pair's_order": {"agree": 5, "disagree": 0, "too_close_to_tell": 1}, "mean_difference": 0.202, "mean_absolute_difference_as_percent_of_the_mean_size": 6.1, "mean_absolute_difference_in_changes_between_members_as_percent_of_their_mean_size": 14.1}, "CCSD(T) against ωB97M-V": {"on_each_member's_sign": {"agree": 4, "disagree": 0}, "on_each_pair's_order": {"agree": 6, "disagree": 0}, "mean_difference": -0.11, "mean_absolute_difference_as_percent_of_the_mean_size": 3.3, "mean_absolute_difference_in_changes_between_members_as_percent_of_their_mean_size": 6.4}}}]}